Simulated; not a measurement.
{"material": "amorphous SiO₂/largely crystalline HfO₂ with an oxide layer of 75% Sr and 25% Pr", "family": "dipole layers between amorphous silica and largely crystalline hafnia", "design": {"dopant": "Sr", "codopant": "Pr", "share": 25}, "added_cations_1e14_per_cm2": {"Pr": 1.81, "Sr": 5.44}, "method": "Learned potentials made this structure. NEP89 quenched the two films, and PET-MAD relaxed them, and then, with every mass set to 25 u, melted the middle of the stack at 5000 K, held it at 3200 K for 4.5 ps, cooled it to 1400 K in 9 ps and then to 100 K, and relaxed it. r²SCAN in our DFT code at 500 eV (PAW, Γ point, dipole correction) then relaxed it for up to 12 steps, towards 0.12 eV/Å. Atoms tagged 0 stayed where the potentials put them, and those tagged 2 moved as one body. The undoped stacks' and crystalline oxides' values were calculated beforehand in our DFT code, with the same PAW files. A threshold shift is the vacuum step of a blank, which is the same stack with a layer of HfO₂, less this stack's. The learned potential is poor for open 4f shells, so it melted La in place of Pr, and only the DFT relaxation tells the two apart. There Pr is trivalent, with its 4f electrons held in the core, so their levels are left out of the gap.", "check_against_measurements": "This method missed its check: for six elements, differences between mean shifts were 0.32 V off, where 0.25 was allowed and predicting no change gives 0.44. That supports a large change's direction, and not its size. The other quantities are unchecked. No measured shift was compared for Pr. Measured with Sr alone, in other stacks: the most negative of five caps of unknown dose (Kirsch et al., Applied Physics Letters, 2008), whose shifts were 0.25 to 0.6 V in size (Sivasubramani et al., VLSI Symposium 2007).", "limits": "There is no silicon channel, gate metal or fixed charge, and the layer was put at the interface by hand. The potentials have no explicit long-range electrostatics. PET-MAD's energies favour large dipoles more than r²SCAN's do, so it probably exaggerates differences between layers. The slab's free faces can set its gap. The melt's height is fixed by an assumed volume for each oxide, which the added thickness mostly repeats.", "note": "This is one small glass. Its step scatters from glass to glass by 0.6 to 1.2 V, depending on the layer, so only the mean of many is a prediction. A state's shares are as our DFT code divides it among the atoms, and another division would give other shares.", "caution": "Some of these results are doubtful; see the notes after them.", "zero_of_the_shifts": "The blank only adds HfO₂ to HfO₂, which should shift nothing, yet its vacuum step lies 0.26 ± 0.05 V from that of the stack with no layer, for an unknown cause. So the zero of these shifts is unsure by about that much, and those from the blank were mostly more negative than the measured ones.", "threshold_shift_of_all_cells_V": {"mean": -0.888, "standard_error": 0.077, "cells": 127, "mean_from_the_stack_with_no_layer": -0.621}, "r2SCAN": {"vacuum_step_hafnia_less_silica_eV": -0.97, "slab_gap_eV": 3.962, "highest_filled_state_shares": {"O": 0.94, "Si": 0.04, "Hf": 0.0, "Sr": 0.02, "Pr": 0.0}, "lowest_empty_state_shares": {"O": 0.39, "Si": 0.0, "Hf": 0.61, "Sr": 0.0, "Pr": 0.0}, "threshold_shift_V": -0.395, "largest_force_left_eV_per_angstrom": 0.109, "dopants": {"Pr": {"effective_coordination_number": 5.81, "oxygen_bond_angstrom": 2.424, "share_of_its_oxygens_on_Si": 0.45, "share_of_its_oxygens_on_Hf": 0.64}, "Sr": {"effective_coordination_number": 5.29, "oxygen_bond_angstrom": 2.537, "share_of_its_oxygens_on_Si": 0.6, "share_of_its_oxygens_on_Hf": 0.52}}, "Si_O_Si_bridges": 43, "oxygens_on_one_Si": 11, "O_O_bonds": 0}, "structure_from_the_learned_potentials": {"cell_angstrom": [10.5, 10.5, 29.0], "elements": "O O O O O Si Si O Si Si Si Si O O O O O O Si O O O Si O Si Si O Si Si O O O O O O Si O O O O Si O O O O Si Si Si O O O Si Si Si O O O O O O O Si O O O Si O O Si Si O O Hf O O O Hf Hf O O O O Hf O O Hf O O Hf O Hf O O O Hf O O O O O Hf Hf O O O O O O O Hf O O O O O O O Hf Hf Hf Hf O O O O O Hf O O Hf Hf O O Hf Hf O O Hf Hf O Hf Hf O O Sr Pr O Sr Sr O O O O O O Sr Sr O Sr O Pr", "tags": "00011101110100101100001110110011101000110001010010101100001001111000111112211211212111211122221112222112222221121112112221112222221211211211122111111111111111111", "positions_angstrom": [[0.65, 7.372, 8.538], [7.923, 1.244, 8.767], [8.606, 9.774, 5.754], [4.643, 4.422, 13.531], [9.128, 1.917, 12.723], [7.896, 6.796, 9.919], [7.054, 9.508, 6.196], [3.61, 6.778, 13.077], [8.615, 2.652, 9.091], [6.022, 3.684, 13.92], [3.577, 5.791, 7.128], [6.356, 0.576, 13.877], [9.646, 9.429, 8.061], [1.666, 3.479, 5.202], [8.963, 5.624, 10.211], [0.365, 2.667, 7.3], [0.912, 5.081, 10.323], [3.344, 5.311, 11.199], [6.63, 6.561, 6.932], [2.725, 1.775, 6.823], [2.504, 6.864, 6.529], [7.392, 6.573, 8.376], [2.739, 2.388, 11.351], [1.53, 1.278, 11.331], [8.51, 3.192, 12.044], [6.426, 0.661, 8.504], [5.553, 0.328, 9.806], [10.182, 5.571, 11.291], [10.016, 9.482, 6.493], [9.395, 3.806, 5.429], [10.059, 1.998, 9.664], [6.747, 7.014, 10.97], [4.139, 9.54, 11.73], [0.58, 0.2, 6.31], [7.059, 1.518, 16.691], [1.262, 1.297, 7.313], [8.175, 3.65, 7.742], [7.003, 2.709, 5.502], [6.383, 0.385, 12.272], [7.989, 3.209, 10.474], [0.353, 3.848, 6.153], [1.536, 0.612, 8.741], [5.041, 6.431, 7.22], [4.169, 1.679, 11.571], [3.737, 4.37, 6.383], [3.193, 5.105, 12.962], [5.783, 1.675, 5.812], [3.136, 2.977, 5.818], [9.727, 4.314, 12.245], [4.432, 2.27, 5.085], [8.064, 7.099, 15.041], [7.929, 3.869, 6.155], [2.43, 4.752, 9.969], [0.613, 0.812, 10.067], [6.676, 9.743, 7.769], [6.801, 7.912, 6.027], [5.627, 1.62, 7.446], [6.175, 0.134, 5.37], [8.89, 8.099, 10.053], [0.434, 5.36, 6.77], [0.163, 8.031, 6.076], [10.211, 8.582, 9.291], [0.244, 9.725, 10.37], [7.201, 3.819, 12.853], [10.474, 6.848, 12.186], [0.928, 6.899, 6.983], [2.892, 5.455, 8.56], [7.207, 5.324, 6.045], [5.02, 0.317, 11.338], [8.369, 0.694, 16.114], [2.689, 3.151, 9.897], [7.823, 0.34, 14.563], [1.434, 10.226, 19.745], [1.503, 0.108, 21.902], [10.247, 8.213, 23.913], [6.762, 1.293, 20.3], [3.247, 7.992, 17.957], [3.25, 1.524, 22.386], [4.663, 9.602, 17.716], [1.448, 9.095, 17.781], [6.752, 0.155, 23.857], [1.464, 1.12, 18.127], [10.248, 6.773, 22.389], [3.406, 3.078, 16.862], [0.569, 8.818, 14.786], [6.928, 2.355, 18.626], [4.999, 7.888, 22.099], [3.22, 9.237, 19.762], [1.627, 5.489, 19.678], [10.21, 6.126, 20.088], [5.0, 9.361, 23.487], [8.511, 5.359, 21.903], [3.25, 0.155, 23.859], [8.496, 7.885, 22.101], [10.229, 2.233, 18.436], [3.151, 1.238, 20.245], [2.454, 3.445, 12.534], [6.746, 8.214, 23.915], [4.999, 2.639, 22.095], [6.751, 5.404, 23.858], [5.0, 4.11, 23.486], [8.353, 5.432, 19.592], [1.974, 6.297, 17.91], [10.252, 5.404, 23.863], [3.25, 5.406, 23.86], [3.25, 8.215, 23.913], [8.511, 0.108, 21.903], [1.502, 5.358, 21.903], [10.252, 0.153, 23.86], [0.657, 10.114, 16.262], [10.394, 1.342, 20.243], [8.5, 2.636, 22.1], [3.232, 6.687, 20.259], [8.581, 1.027, 18.52], [3.478, 4.261, 19.686], [1.499, 7.886, 22.102], [10.2, 9.212, 19.872], [5.019, 5.641, 19.743], [3.248, 6.775, 22.388], [6.747, 6.775, 22.389], [1.5, 9.36, 23.488], [6.341, 4.209, 19.154], [9.81, 4.634, 15.594], [8.133, 6.194, 17.768], [5.004, 0.112, 21.902], [10.252, 2.964, 23.91], [8.5, 9.359, 23.488], [6.748, 2.965, 23.912], [1.502, 2.636, 22.099], [1.502, 4.11, 23.488], [8.491, 10.16, 19.937], [3.252, 2.964, 23.912], [6.796, 6.547, 20.293], [2.968, 2.642, 18.726], [6.749, 1.526, 22.387], [3.247, 7.775, 15.957], [1.107, 3.661, 18.891], [8.503, 4.11, 23.487], [4.94, 10.392, 19.653], [6.747, 9.333, 19.456], [8.105, 5.414, 15.908], [10.251, 1.523, 22.386], [5.001, 5.36, 21.901], [8.743, 3.585, 18.775], [6.832, 8.312, 17.15], [3.057, 8.836, 13.904], [5.737, 2.08, 14.224], [4.528, 7.373, 10.781], [0.457, 3.039, 14.076], [8.9, 9.738, 16.62], [4.956, 1.646, 18.496], [5.272, 10.071, 14.55], [4.88, 6.661, 18.019], [6.423, 4.367, 15.36], [2.245, 0.38, 15.343], [4.023, 5.287, 15.982], [0.823, 6.535, 15.676], [9.857, 1.502, 16.233], [9.047, 8.446, 13.184], [2.179, 5.11, 14.284], [4.325, 1.019, 16.193]]}, "structure_after_r2SCAN": {"cell_angstrom": [10.5, 10.5, 29.0], "elements": "O O O O O Si Si O Si Si Si Si O O O O O O Si O O O Si O Si Si O Si Si O O O O O O Si O O O O Si O O O O Si Si Si O O O Si Si Si O O O O O O O Si O O O Si O O Si Si O O Hf O O O Hf Hf O O O O Hf O O Hf O O Hf O Hf O O O Hf O O O O O Hf Hf O O O O O O O Hf O O O O O O O Hf Hf Hf Hf O O O O O Hf O O Hf Hf O O Hf Hf O O Hf Hf O Hf Hf O O Sr Pr O Sr Sr O O O O O O Sr Sr O Sr O Pr", "tags": "00011101110100101100001110110011101000110001010010101100001001111000111112211211212111211122221112222112222221121112112221112222221211211211122111111111111111111", "positions_angstrom": [[0.65, 7.372, 8.538], [7.923, 1.244, 8.767], [8.606, 9.774, 5.754], [4.634, 4.316, 13.416], [9.129, 1.934, 12.644], [7.997, 6.706, 9.884], [7.054, 9.508, 6.196], [3.704, 6.677, 12.961], [8.602, 2.662, 9.083], [5.995, 3.569, 13.829], [3.577, 5.791, 7.128], [6.315, 0.41, 13.67], [9.646, 9.429, 8.061], [1.666, 3.479, 5.202], [9.133, 5.576, 9.977], [0.365, 2.667, 7.3], [0.963, 4.804, 10.237], [3.384, 5.227, 11.107], [6.63, 6.561, 6.932], [2.725, 1.775, 6.823], [2.504, 6.864, 6.529], [7.392, 6.573, 8.376], [2.771, 2.29, 11.288], [1.498, 1.263, 11.3], [8.513, 3.227, 12.008], [6.426, 0.661, 8.504], [5.452, 0.321, 9.706], [10.286, 5.49, 11.131], [10.016, 9.482, 6.493], [9.395, 3.806, 5.429], [10.045, 2.001, 9.643], [6.975, 6.82, 11.08], [4.092, 9.353, 11.5], [0.58, 0.2, 6.31], [6.855, 1.337, 16.311], [1.262, 1.297, 7.313], [8.175, 3.65, 7.742], [7.003, 2.709, 5.502], [6.372, 0.165, 12.074], [7.966, 3.252, 10.446], [0.353, 3.848, 6.153], [1.536, 0.612, 8.741], [5.041, 6.431, 7.22], [4.125, 1.488, 11.607], [3.737, 4.37, 6.383], [3.211, 5.038, 12.827], [5.783, 1.675, 5.812], [3.136, 2.977, 5.818], [9.716, 4.364, 12.174], [4.432, 2.27, 5.085], [8.141, 6.869, 14.679], [7.929, 3.869, 6.155], [2.499, 4.618, 9.899], [0.579, 0.804, 10.044], [6.676, 9.743, 7.769], [6.801, 7.912, 6.027], [5.627, 1.62, 7.446], [6.175, 0.134, 5.37], [8.886, 8.078, 10.03], [0.434, 5.36, 6.77], [0.163, 8.031, 6.076], [10.216, 8.57, 9.283], [0.228, 9.717, 10.36], [7.231, 3.847, 12.85], [10.64, 6.826, 11.903], [0.928, 6.899, 6.983], [2.892, 5.455, 8.56], [7.207, 5.324, 6.045], [4.964, 0.157, 11.223], [8.253, 0.564, 15.876], [2.852, 3.031, 9.82], [7.776, 0.118, 14.315], [1.27, 10.239, 19.332], [1.333, 0.097, 21.464], [10.077, 8.202, 23.474], [6.61, 1.31, 19.852], [3.084, 7.977, 17.636], [3.08, 1.513, 21.947], [4.481, 9.604, 17.335], [1.303, 9.081, 17.426], [6.582, 0.144, 23.418], [1.298, 1.111, 17.696], [10.078, 6.762, 21.95], [3.187, 3.025, 16.406], [0.461, 8.772, 14.421], [6.75, 2.353, 18.173], [4.829, 7.876, 21.66], [3.064, 9.251, 19.397], [1.458, 5.461, 19.256], [10.046, 6.107, 19.68], [4.83, 9.35, 23.049], [8.341, 5.348, 21.464], [3.08, 0.144, 23.42], [8.326, 7.874, 21.662], [10.07, 2.262, 17.965], [2.984, 1.25, 19.818], [2.496, 3.372, 12.43], [6.576, 8.202, 23.477], [4.829, 2.628, 21.657], [6.581, 5.393, 23.419], [4.83, 4.099, 23.047], [8.189, 5.406, 19.203], [1.814, 6.276, 17.509], [10.082, 5.393, 23.424], [3.08, 5.395, 23.422], [3.08, 8.204, 23.474], [8.341, 0.096, 21.464], [1.332, 5.347, 21.465], [10.082, 0.142, 23.422], [0.536, 10.069, 15.886], [10.2, 1.346, 19.794], [8.33, 2.625, 21.662], [3.066, 6.685, 19.817], [8.424, 1.046, 18.049], [3.319, 4.264, 19.206], [1.329, 7.875, 21.663], [10.044, 9.217, 19.485], [4.868, 5.62, 19.333], [3.078, 6.764, 21.949], [6.577, 6.764, 21.95], [1.33, 9.349, 23.049], [6.176, 4.203, 18.738], [9.784, 4.44, 15.526], [8.001, 6.231, 17.418], [4.834, 0.101, 21.464], [10.082, 2.952, 23.471], [8.33, 9.348, 23.049], [6.578, 2.954, 23.473], [1.333, 2.625, 21.66], [1.332, 4.098, 23.049], [8.349, 10.175, 19.482], [3.082, 2.953, 23.474], [6.633, 6.537, 19.874], [2.793, 2.628, 18.282], [6.579, 1.515, 21.948], [3.088, 7.769, 15.646], [0.939, 3.645, 18.492], [8.333, 4.099, 23.048], [4.781, 10.404, 19.234], [6.594, 9.349, 19.032], [8.065, 5.256, 15.673], [10.081, 1.512, 21.947], [4.831, 5.349, 21.463], [8.555, 3.589, 18.302], [6.652, 8.259, 16.734], [2.906, 8.758, 13.611], [5.722, 1.942, 13.957], [4.73, 7.171, 10.776], [0.52, 2.931, 13.958], [8.815, 9.624, 16.402], [4.774, 1.659, 18.062], [5.179, 9.937, 14.299], [4.754, 6.685, 17.64], [6.337, 4.172, 15.319], [2.113, 0.345, 14.945], [3.897, 5.278, 15.744], [0.641, 6.489, 15.329], [9.72, 1.408, 15.866], [8.93, 8.289, 12.829], [2.104, 5.09, 14.053], [4.18, 0.964, 15.821]]}, "notes_on_the_results": {"known_limit": "Where our DFT code holds a lanthanide's 4f shell in the core, it uses pslibrary's PAW files with an added f projector. That projector was set by agreement with VASP, so a repeat in VASP isn't wholly independent. "}, "run_times": ["melt and quench of 2 cells with the learned potential PET-MAD, 64 runs (161 atoms): 2,069 to 5,123 s each on 4 vCPUs (AMD EPYC, Intel Xeon).", "r²SCAN relaxation in our DFT code, 127 runs (161 atoms): 134 to 1,292 s each on 16 vCPUs (AMD EPYC, Intel Xeon).", "HSE06 single point in our DFT code, 4 runs (161 atoms): 418 to 782 s each on 16 vCPUs (AMD EPYC, Intel Xeon)."]}